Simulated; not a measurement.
{"formula": "Pb2CoPoO6", "space_group": "P-1", "property": "effective masses", "method": {"name": "r²SCAN+U without spin–orbit coupling or phonons, as the bare bands' conductivity masses, averaged over each edge's carriers at 300 K", "program": "The DFT code and BoltzTraP2 26.3.1", "known_error": "We have no test on magnets, whose masses depend strongly on the functional and the U."}, "notes": ["A carrier's mass is the harmonic mean over directions.", "The distance to the next band is the least at one k-point, among the states within 0.1 eV of the edge.", "Spin–orbit coupling on its heavy atoms can change the masses markedly.", "The moments are held in their order, which a real crystal may have lost at 300 K. Another order, even of nearly the same energy, can halve or double a heavy mass.", "These masses can depend strongly on the U, and with the same U two codes differed by a quarter in one of our tests. Real carriers in such a crystal may hop as small polarons, which are left out.", "The remaining notes are on the crystal's structure and ground state.", "The crystal's structure is within 0.1 Å of space group C2/m.", "Nearly all the compounds of Po from which the hull is built are copies of like elements' compounds, so a missing competing phase is likelier than usual.", "In our tests on oxides, the gap in r²SCAN with a U missed measured ones by 0.5 eV on average, and was about as often too wide as too narrow.", "r²SCAN+U can choose the wrong magnetic order, or give one to a crystal that really has none.", "With a U, an order of the d orbitals can distort a crystal far more than it really does."], "caution": "Some of these results are doubtful; see the notes after them.", "values": {"electron_mass_mₑ": 1.4, "electron_masses_by_direction_mₑ": {"at 6° from [011]": 0.91, "at 13° from [110]": 1.5, "at 12° from [101]": 2.8}, "electron_density_of_states_mass_mₑ": 1.9, "effective_density_of_conduction_states_at_300_K_per_cm3": 6.8e+19, "distance_to_the_next_conduction_band_of_its_spin_eV": 0.83, "hole_mass_mₑ": 2.1, "hole_masses_by_direction_mₑ": {"at 7° from b": 1.4, "at 16° from a": 1.6, "at 17° from the normal to the ab plane": 9.0}, "hole_density_of_states_mass_mₑ": 3.7, "effective_density_of_valence_states_at_300_K_per_cm3": 1.8e+20, "distance_to_the_next_valence_band_of_its_spin_eV": 0.07}, "structure": {"cell": {"a": 5.754, "b": 5.766, "c": 5.767, "alpha": 119.96, "beta": 118.75, "gamma": 91.01}, "sites": [["Pb", "2i", 0.2336, 0.7504, 0.4843], ["Co", "1a", 0, 0, 0], ["Po", "1e", 0.5, 0.5, 0], ["O", "2i", 0.2055, 0.7018, 0.9975], ["O", "2i", 0.2137, 0.2033, 0.5045], ["O", "2i", 0.3238, 0.2485, 0.0695]], "relaxed_in": "r²SCAN+U (U = 2.3 eV on Co)", "starting_structure": "a guess, made by putting other elements into another crystal's structure, with its cell estimated from like compounds, by learned potentials and a fit to DFT's volumes"}, "ground_state": {"method": "r²SCAN+U", "program": "dft", "energy_above_hull_meV_per_atom": 141, "magnetic_order": "antiferromagnetic"}, "notes_on_the_results": {"notes": ["The gap of these bands, 0.65 eV, is well under HSE06's, 1.17, but HSE06 can overstate the gaps of such compounds, so either may be the nearer.", "The magnetic cell is twice as large as the crystal's primitive cell. That folds the bands, so the next band can be the same one, brought from another wavevector.", "The remaining notes are on the crystal's structure and ground state.", "The crystal's relaxation began in space group R-3 with 10 atoms in the primitive cell, and didn't keep that symmetry."]}, "run_times": {"this_property": ["r²SCAN+U single point with band energies, 5 runs (20 atoms, 150 k-points, spin-polarised): from 3.0 min (bands at 98 k-points) to 4.7 min (bands at 320 k-points) on 16 vCPUs (Intel Xeon), summing to 17 min.", "BoltzTraP2, band interpolation and Boltzmann transport (20 atoms, 10 bands, 629 irreducible k-points): 9 s on 4 vCPUs (AMD EPYC).", "Together these used 4.7 vCPU-hours."]}}